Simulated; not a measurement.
{"title": "Sn (second layer) + Si (top layer) → Sn (top layer) + Si (second layer), on Cl-covered Si(001)-2×1, strained by −3.0% in its plane", "sort": "direct exchange between the top two layers", "process": "epitaxy on Si from the vapour, or its doping, pretreatment or contamination", "equation": "Sn (second layer) + Si (top layer) → Sn (top layer) + Si (second layer)", "surface": "Cl-covered Si(001)-2×1, strained by −3.0% in its plane: rows of dimers, eight to a cell. Each dangling bond bears Cl.", "series": [{"series": "direct exchange between the top two layers, as the cover changes (dopant: Sn; crystal: Si; face: (001)-2×1; strain: strained by −3.0% in its plane)", "what_changes": "the cover", "here": "Cl"}, {"series": "direct exchange between the top two layers, as the dopant changes (crystal: Si; face: (001)-2×1; cover: Cl; strain: strained by −3.0% in its plane)", "what_changes": "the dopant", "here": "Sn"}, {"series": "direct exchange between the top two layers, as the strain changes (dopant: Sn; crystal: Si; face: (001)-2×1; cover: Cl)", "what_changes": "the strain", "here": "strained by −3.0% in its plane"}], "method": {"slab": "The slab has 7 atomic layers, and was built, before its strain, at the bulk's r²SCAN+rVV10 lattice constants. Its lowest two layers are held, as is the underside's ending of H. The top's reconstruction and cover were chosen, and weren't tested against others. For this record DFT relaxed all but the 64 held atoms of the slab's 160 (SnSi₁₁₁H₃₂Cl₁₆), in a periodic cell of 14.91 by 14.91 Å at 90° (2.22 nm²) that is 25 Å high.", "dft": "Plane-wave PAW DFT in our DFT code, with a cutoff of 510 eV (around which the plane waves fade out), the single k-point (0.25, 0.25), Gaussian smearing of 0.02 eV and a dipole correction. Structures were converged on r²SCAN+rVV10's own forces, to 0.03 eV/Å unless a doubt says otherwise, by our optimiser, in which a learned potential only chooses the next point. Each energy is then a single point with a search for lower electronic states, magnetic ones included. The values in HSE06-D3(BJ), rev-vdW-DF2 and RPBE are such single points on r²SCAN+rVV10's structures, and not those methods' own minima or saddles. RPBE has no dispersion term, so can put a state that dispersion binds, as it does a large adsorbed molecule, far too high.", "search": "Paths were searched with the potential PET-MAD (PET-MAD-S 1.6, learned from r²SCAN without spin), with D3(BJ) added. It relaxed 32 chains of images to 2 given ends, and found 31 paths, repeats included. 4 of the lowest paths were then tried in DFT. The record gives one that runs downhill from the gas if there is one, and otherwise the lowest, preferring those without side reactions. Each saddle has a negative curvature in DFT, and was followed down on both sides. A lower path, or another reaction altogether, may exist.", "zero_point_terms": "They are harmonic, from the vibrations of 8 atoms at and around the reacting bonds, with all the others held. Each is for r²SCAN+rVV10's own states, and needn't suit a method whose value is between others.", "warnings": "The optimiser's points go through the program's interface for dynamics, which can warn of a trajectory's energy whenever the search jumps to an unrelated structure. A real change of electronic state at a given structure shows against its single point, and is then listed as a doubt."}, "known_errors": ["This sort of step hasn't been checked against measurements. Where 17 of our saddles' energies from the gas were set against experiments, mostly for small molecules on silicon and metals, r²SCAN+rVV10 was off by 0.38 eV on average (70% of their mean size), and too low in 16. On the same structures the error was 0.30 eV (55%) in rev-vdW-DF2, 0.28 eV (51%) in RPBE.", "In 94 random steps of this kind, a second search with two to four times the tries found a path more than 0.1 eV lower, or one with no barrier, in 6, where barriers averaged 1.0 eV. Six slower ones hadn't ended, and neither search can find a mechanism that wasn't among its routes.", "On our structures, mostly of non-metals, VASP's single points repeated 133 of r²SCAN+rVV10's barriers to 0.008 eV on average (1% of their mean size), and 159 reaction energies to 0.012 eV (1%). A finer k-mesh moved such values by under 0.01 eV on average (under 1%), and by 0.17 eV at most.", "Energies are electronic ones, extrapolated to no smearing, with no zero-point, thermal or entropy terms and no spin–orbit coupling. They hold for this slab and coverage, and the slab's size wasn't varied for this case."], "reacting_bonds": {"site_and_mechanism": "the two bonded atoms swap places directly, with no adatom or vacancy to help"}, "outcome": "6 saddles were found on the path.", "values": [{"quantity": "barrier", "definition": "The energy of saddle 1 less that of the surface before the step. It's the path's largest rise from a minimum to a later saddle. In HSE06-D3(BJ), another of the path's saddles or minima gives a larger value, which is the one given.", "eV": {"r²SCAN+rVV10": 2.43, "HSE06-D3(BJ)": 2.71, "rev-vdW-DF2": 2.14, "RPBE": 2.22}, "agreement": "The slab's 3 methods with dispersion span 0.57 eV, or 23% of r²SCAN+rVV10's value.", "zero_point_term_to_add_eV": {"r²SCAN+rVV10": -0.04}}, {"quantity": "reverse barrier", "definition": "The energy of saddle 1 less that of the path's end. It's the largest such rise on the way back from the path's end. In HSE06-D3(BJ), another of the path's saddles or minima gives a larger value, which is the one given.", "eV": {"r²SCAN+rVV10": 2.53, "HSE06-D3(BJ)": 2.79, "rev-vdW-DF2": 2.25, "RPBE": 2.39}, "agreement": "The slab's 3 methods with dispersion span 0.54 eV, or 21% of r²SCAN+rVV10's value.", "zero_point_term_to_add_eV": {"r²SCAN+rVV10": -0.04}}, {"quantity": "reaction energy", "definition": "The energy of the path's end less that of the surface before the step. It's negative where the step releases energy. The product is the minimum in which this path ends, and may not be the lowest.", "eV": {"r²SCAN+rVV10": -0.1, "HSE06-D3(BJ)": -0.07, "rev-vdW-DF2": -0.11, "RPBE": -0.17}, "agreement": "The slab's 3 methods with dispersion agree on the sign, and span 0.04 eV. RPBE, without dispersion, has the same sign as r²SCAN+rVV10.", "zero_point_term_to_add_eV": {"r²SCAN+rVV10": -0.01}}], "rate_constants": {"about": "log₁₀ of rates in s⁻¹ over one saddle at one site, by harmonic transition-state theory. Each takes its method's energies, and r²SCAN+rVV10's quantum vibrations of the atoms that the zero-point terms cover, with those under 50 cm⁻¹ raised to that. The spread is that of the methods with dispersion. It isn't the whole error, since tunnelling, other paths, anharmonic motion and the other atoms' entropy are left out. None is given where a barrier is too low for the theory, or from a molecule that the method binds by under 3kT. They haven't been checked against measurements, and aren't rates of growth or etching.", "tables": [{"of": "From the surface before the step over saddle 1. In HSE06-D3(BJ) another saddle or minimum gives a larger rise, so there the step is probably slower.", "rates": [{"celsius": 400, "log10_per_second": {"r²SCAN+rVV10": -4.5, "HSE06-D3(BJ)": -5.4, "rev-vdW-DF2": -2.3, "RPBE": -3.0}, "spread_in_decades": 3.1}, {"celsius": 600, "log10_per_second": {"r²SCAN+rVV10": -0.3, "HSE06-D3(BJ)": -1.1, "rev-vdW-DF2": 1.3, "RPBE": 0.8}, "spread_in_decades": 2.4}, {"celsius": 800, "log10_per_second": {"r²SCAN+rVV10": 2.3, "HSE06-D3(BJ)": 1.7, "rev-vdW-DF2": 3.6, "RPBE": 3.2}, "spread_in_decades": 1.9}, {"celsius": 1000, "log10_per_second": {"r²SCAN+rVV10": 4.1, "HSE06-D3(BJ)": 3.6, "rev-vdW-DF2": 5.2, "RPBE": 4.9}, "spread_in_decades": 1.6}]}, {"of": "Backwards from the path's end over saddle 1. In HSE06-D3(BJ) another saddle or minimum gives a larger rise, so there the step is probably slower.", "rates": [{"celsius": 400, "log10_per_second": {"r²SCAN+rVV10": -5.5, "HSE06-D3(BJ)": -6.2, "rev-vdW-DF2": -3.4, "RPBE": -4.5}, "spread_in_decades": 2.8}, {"celsius": 600, "log10_per_second": {"r²SCAN+rVV10": -1.2, "HSE06-D3(BJ)": -1.7, "rev-vdW-DF2": 0.5, "RPBE": -0.4}, "spread_in_decades": 2.2}, {"celsius": 800, "log10_per_second": {"r²SCAN+rVV10": 1.6, "HSE06-D3(BJ)": 1.1, "rev-vdW-DF2": 2.9, "RPBE": 2.2}, "spread_in_decades": 1.8}, {"celsius": 1000, "log10_per_second": {"r²SCAN+rVV10": 3.4, "HSE06-D3(BJ)": 3.0, "rev-vdW-DF2": 4.5, "RPBE": 4.0}, "spread_in_decades": 1.5}]}]}, "notes": ["HSE06-D3(BJ)'s values are less sure, since the program warned of saddle 2, saddle 3 and saddle 6 (dispersion reference change)."], "states": {"about": "All of these are r²SCAN+rVV10's, unless a key names another method. An atom's number is its place in the cell, and a bonded neighbour is any atom within about 1.3 times the sum of the covalent radii, which at a saddle can be a mere contact. Energies count from the surface before the step, with any arriving gas far away. An imaginary wavenumber is from DFT's curvature along a direction that the optimiser's model gave, so its size is a lower limit. Bader's charges are left out where their basins were doubtful, and on a slab with covalent bonds between like atoms, where their signs can mislead. Löwdin's are on another scale, and are too positive by the electrons that their orbitals miss, as their mean shows. Atoms' moments are Hirshfeld's. A slab's gap and edges are those of the whole thin slab at its k-points, surface states and underside included, so they aren't the material's own. Those points omit Γ, so they can overstate even the slab's gap, and serve only to compare states. The dipole is the whole cell's, and is positive where its positive end is on top.", "in_order": [{"state": "the surface before the step", "is": "a minimum", "energy_eV": 0.0, "bonded_neighbours_Å": {"Si11": "Cl159 2.05, Si27 2.32, Si12 2.39, Sn23 2.52", "Sn23": "Si38 2.51, Si11 2.52, Si7 2.52, Si39 2.56"}, "loewdin_charges_e": {"Si11": 0.34, "Sn23": 0.13, "mean of all atoms": 0.04}, "gap_eV": {"r²SCAN+rVV10": 1.47, "HSE06-D3(BJ)": 1.94}, "band_edges_from_the_vacuum_eV": {"r²SCAN+rVV10": {"highest_filled": -6.02, "lowest_empty": -4.56}, "HSE06-D3(BJ)": {"highest_filled": -6.37, "lowest_empty": -4.43}}, "dipole_e_Å": -1.06}, {"state": "the path's start", "is": "a minimum", "energy_eV": 0.0}, {"state": "saddle 1", "is": "a saddle", "energy_eV": 2.43, "imaginary_wavenumber_per_cm": 186, "bonded_neighbours_Å": {"Si11": "Si27 2.28, Si12 2.34, Si39 2.85, Sn23 2.42", "Sn23": "Si11 2.42, Si7 2.54, Si38 2.62, Si39 3.17, Cl159 2.58"}, "loewdin_charges_e": {"Si11": 0.18, "Sn23": 0.42, "mean of all atoms": 0.04}, "gap_eV": {"r²SCAN+rVV10": 1.1, "HSE06-D3(BJ)": 1.5}, "dipole_e_Å": -1.12, "other_bonds_since_the_reactants": "Si11–Si39 and Sn23–Cl159 formed, and Si11–Cl159 and Sn23–Si39 parted"}, {"state": "intermediate 1", "is": "a minimum", "energy_eV": 1.83, "other_bonds_since_the_reactants": "Si11–Si39 and Sn23–Cl159 formed, and Si11–Cl159 and Sn23–Si39 parted"}, {"state": "saddle 2", "is": "a saddle", "energy_eV": 2.43, "imaginary_wavenumber_per_cm": 94, "bonded_neighbours_Å": {"Si11": "Si27 2.35, Si39 2.42, Si12 2.48, Sn23 2.62", "Sn23": "Cl159 2.37, Si11 2.62, Si7 2.64"}, "loewdin_charges_e": {"Si11": -0.06, "Sn23": 0.46, "mean of all atoms": 0.04}, "moments_muB": {"cell": 0.0, "Sn23": -0.3, "Si38": 0.3}, "gap_eV": {"r²SCAN+rVV10": 0.35, "HSE06-D3(BJ)": 0.63}, "dipole_e_Å": -1.2, "other_bonds_since_the_reactants": "Si11–Si39 and Sn23–Cl159 formed, and Si11–Cl159, Sn23–Si38 and Sn23–Si39 parted"}, {"state": "intermediate 2", "is": "a minimum", "energy_eV": 2.28, "other_bonds_since_the_reactants": "Si11–Si38, Si11–Si39, Si22–Sn23 and Sn23–Cl159 formed, and Si11–Cl159, Sn23–Si38 and Sn23–Si39 parted"}, {"state": "saddle 3", "is": "a saddle", "energy_eV": 2.35, "imaginary_wavenumber_per_cm": 63, "bonded_neighbours_Å": {"Si11": "Si39 2.38, Si27 2.40, Si38 2.48, Si12 2.92, Sn23 2.64", "Sn23": "Cl159 2.36, Si7 2.64, Si11 2.64"}, "loewdin_charges_e": {"Si11": -0.06, "Sn23": 0.46, "mean of all atoms": 0.04}, "moments_muB": {"cell": 0.0, "Sn23": -0.22, "Si12": 0.18}, "gap_eV": {"r²SCAN+rVV10": 0.58, "HSE06-D3(BJ)": 0.86}, "dipole_e_Å": -1.15, "other_bonds_since_the_reactants": "Si11–Si38, Si11–Si39 and Sn23–Cl159 formed, and Si11–Cl159, Sn23–Si38 and Sn23–Si39 parted"}, {"state": "intermediate 3", "is": "a minimum", "energy_eV": 2.28, "other_bonds_since_the_reactants": "Si11–Si38, Si11–Si39 and Sn23–Cl159 formed, and Si11–Si12, Si11–Cl159, Sn23–Si38 and Sn23–Si39 parted"}, {"state": "saddle 4", "is": "a saddle", "energy_eV": 2.35, "imaginary_wavenumber_per_cm": 92, "bonded_neighbours_Å": {"Si11": "Si39 2.37, Si38 2.39, Si27 2.40, Sn23 2.55", "Sn23": "Cl159 2.34, Si11 2.55, Si7 2.59"}, "loewdin_charges_e": {"Si11": -0.01, "Sn23": 0.5, "mean of all atoms": 0.04}, "moments_muB": {"cell": 0.0, "Sn23": -0.28, "Si12": 0.26}, "gap_eV": {"r²SCAN+rVV10": 0.78, "HSE06-D3(BJ)": 1.06}, "dipole_e_Å": -1.09, "other_bonds_since_the_reactants": "Si11–Si38, Si11–Si39 and Sn23–Cl159 formed, and Si11–Si12, Si11–Cl159, Sn23–Si38 and Sn23–Si39 parted"}, {"state": "intermediate 4", "is": "a minimum", "energy_eV": 1.29, "other_bonds_since_the_reactants": "Si11–Si38, Si11–Si39, Si12–Sn23 and Sn23–Cl159 formed, and Si11–Si12, Si11–Cl159, Sn23–Si38 and Sn23–Si39 parted"}, {"state": "saddle 5", "is": "a saddle", "energy_eV": 2.09, "imaginary_wavenumber_per_cm": 81, "bonded_neighbours_Å": {"Si11": "Si39 2.35, Si38 2.37, Si27 2.57, Sn23 2.86", "Sn23": "Cl159 2.37, Si12 2.67, Si7 2.74, Si11 2.86"}, "loewdin_charges_e": {"Si11": 0.0, "Sn23": 0.43, "mean of all atoms": 0.04}, "gap_eV": {"r²SCAN+rVV10": 0.99, "HSE06-D3(BJ)": 1.33}, "dipole_e_Å": -1.01, "other_bonds_since_the_reactants": "Si11–Si38, Si11–Si39, Si12–Sn23 and Sn23–Cl159 formed, and Si11–Si12, Si11–Cl159, Sn23–Si38 and Sn23–Si39 parted"}, {"state": "intermediate 5", "is": "a minimum", "energy_eV": 1.49, "other_bonds_since_the_reactants": "Si7–Si11, Si11–Si38, Si11–Si39, Si12–Sn23 and Sn23–Cl159 formed, and Si7–Sn23, Si11–Si12, Si11–Sn23, Si11–Cl159, Sn23–Si38 and Sn23–Si39 parted"}, {"state": "saddle 6", "is": "a saddle", "energy_eV": 1.77, "imaginary_wavenumber_per_cm": 40, "bonded_neighbours_Å": {"Si11": "Si39 2.34, Si38 2.35, Si7 2.47, Si27 2.84", "Sn23": "Cl159 2.37, Si12 2.69"}, "loewdin_charges_e": {"Si11": -0.03, "Sn23": 0.54, "mean of all atoms": 0.04}, "gap_eV": {"r²SCAN+rVV10": 0.94, "HSE06-D3(BJ)": 1.33}, "dipole_e_Å": -1.01, "other_bonds_since_the_reactants": "Si7–Si11, Si11–Si38, Si11–Si39, Si12–Sn23 and Sn23–Cl159 formed, and Si7–Sn23, Si11–Si12, Si11–Sn23, Si11–Cl159, Sn23–Si38 and Sn23–Si39 parted"}, {"state": "the path's end", "is": "a minimum", "energy_eV": -0.1, "bonded_neighbours_Å": {"Si11": "Si7 2.30, Si38 2.32, Si39 2.33, Sn23 2.55", "Sn23": "Cl159 2.33, Si27 2.55, Si11 2.55, Si12 2.61"}, "loewdin_charges_e": {"Si11": -0.06, "Sn23": 0.51, "mean of all atoms": 0.04}, "gap_eV": {"r²SCAN+rVV10": 1.48, "HSE06-D3(BJ)": 1.95}, "dipole_e_Å": -1.16, "other_bonds_since_the_reactants": "Si7–Si11, Si11–Si38, Si11–Si39, Si12–Sn23, Sn23–Si27 and Sn23–Cl159 formed, and Si7–Sn23, Si11–Si12, Si11–Si27, Si11–Cl159, Sn23–Si38 and Sn23–Si39 parted"}]}, "structures": {"about": "Positions in Å of the reacting groups and the atoms that hold them, with the vacuum along +z. The slab is periodic in its plane, so two bonded atoms may be printed a cell apart. The minima and saddles are r²SCAN+rVV10's.", "the path's start": "Si7 8.21 3.56 15.39; Si11 8.20 7.63 15.39; Si12 10.58 7.48 15.23; Sn23 7.41 5.59 14.14; Si27 7.55 9.35 13.98; Si38 5.46 5.59 12.55; Si39 9.34 5.59 12.45; Cl159 7.61 7.69 17.35", "saddle 1": "Si7 8.25 3.39 15.52; Si11 8.35 7.37 14.76; Si12 10.65 7.44 15.18; Sn23 6.91 5.43 14.84; Si27 7.57 9.29 13.80; Si38 5.50 5.57 12.64; Si39 9.12 5.70 12.59; Cl159 6.78 6.73 17.07", "saddle 2": "Si7 8.20 3.39 15.70; Si11 7.98 6.84 14.22; Si12 10.27 7.31 15.06; Sn23 6.65 5.51 16.04; Si27 7.51 9.09 13.72; Si38 5.72 5.66 12.62; Si39 9.27 5.72 12.51; Cl159 7.33 6.27 18.18", "saddle 3": "Si7 8.25 3.35 15.77; Si11 7.68 6.63 13.94; Si12 10.30 7.28 15.07; Sn23 6.80 5.52 16.17; Si27 7.49 9.01 13.69; Si38 5.74 5.74 12.68; Si39 9.30 5.68 12.47; Cl159 7.69 6.38 18.18", "saddle 4": "Si7 8.41 3.31 15.83; Si11 7.54 6.61 13.81; Si12 10.43 7.29 15.24; Sn23 7.26 5.61 16.14; Si27 7.49 9.00 13.70; Si38 5.66 5.74 12.62; Si39 9.29 5.67 12.51; Cl159 7.88 6.72 18.11", "saddle 5": "Si7 8.24 3.74 15.49; Si11 7.58 6.35 13.91; Si12 10.74 7.36 15.26; Sn23 8.69 6.23 16.55; Si27 7.48 8.91 13.84; Si38 5.67 5.67 12.68; Si39 9.31 5.68 12.47; Cl159 7.05 7.80 17.23", "saddle 6": "Si7 8.06 3.94 15.11; Si11 7.53 6.06 13.95; Si12 10.76 7.52 15.31; Sn23 8.83 6.53 16.91; Si27 7.54 8.90 13.96; Si38 5.63 5.62 12.64; Si39 9.31 5.66 12.48; Cl159 7.37 8.27 17.58", "the path's end": "Si7 8.12 3.67 15.19; Si11 7.49 5.50 13.93; Si12 10.72 7.46 15.26; Sn23 8.12 7.46 15.43; Si27 7.49 9.41 13.93; Si38 5.58 5.57 12.62; Si39 9.31 5.60 12.48; Cl159 7.43 7.46 17.67"}, "run_times": ["r²SCAN+rVV10 relaxation in our DFT code, with the learned potential PET-MAD choosing the steps, 4 runs (160 atoms): 73 to 145 s each on 16 vCPUs (AMD EPYC).", "r²SCAN+rVV10 single point in our DFT code, with a search for lower electronic states, 30 runs (160 atoms): 88 to 1,438 s each on 16 vCPUs (AMD EPYC, AMD EPYC 9755, AMD EPYC 9R45, Intel Xeon, Intel Xeon 6975P-C).", "search for the step's paths with the learned potential PET-MAD and D3(BJ) (160 atoms): 7,758 s on 16 vCPUs (AMD EPYC).", "r²SCAN+rVV10 search for saddles and their ends in our DFT code, with the learned potential PET-MAD choosing the steps, 2 runs (160 atoms): 17,872 to 20,444 s each on 16 vCPUs (AMD EPYC, Intel Xeon).", "rev-vdW-DF2 single point in our DFT code, with a search for lower electronic states (160 atoms): 153 s on 16 vCPUs (Intel Xeon).", "RPBE single point in our DFT code, with a search for lower electronic states (160 atoms): 66 s on 16 vCPUs (AMD EPYC).", "HSE06-D3(BJ) single point in our DFT code, with a search for lower electronic states (160 atoms): 967 s on 16 vCPUs (Intel Xeon 6975P-C).", "rev-vdW-DF2 single points on 7 structures in our DFT code, with a search for lower electronic states (160 atoms): 1,548 s on 16 vCPUs (Intel Xeon).", "RPBE single points on 7 structures in our DFT code, with a search for lower electronic states (160 atoms): 1,423 s on 16 vCPUs (Intel Xeon).", "HSE06-D3(BJ) single points on 7 structures in our DFT code, with a search for lower electronic states (160 atoms): 5,419 s on 16 vCPUs (AMD EPYC).", "r²SCAN+rVV10 force constants by finite differences in our DFT code, 8 runs (160 atoms): 616 to 8,089 s each on 16 vCPUs (AMD EPYC, Intel Xeon)."]}